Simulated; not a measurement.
{"formula": "BaMg2Sb2", "space_group": "P-3m1", "property": "phonon spectrum", "method": {"name": "harmonic phonons by finite displacements in r²SCAN+rVV10", "program": "The DFT code for the forces and phonopy 4.13 for the interpolation, with our own scripts for the force constants and sums", "known_error": "In our tests of r²SCAN on insulators without moments, the highest optical frequency at Γ, without any longitudinal shift, was typically 1.3% from the measured one (91 crystals) and the entropy at 298 K 1.2% (62), with nine in ten within about 6 and 4%, but one soft polar mode was 30% too low."}, "notes": ["The force constants are from frozen waves at 8 distinct wavevectors, on a superlattice that is at least 16 Å across.", "The LO–TO splitting is from Born charges and ε∞ found by perturbation theory with r²SCAN.", "The optical frequencies at Γ are without the shift of the longitudinal modes.", "The sums over the modes are given whether or not the crystal survives to each temperature, and leave out anharmonicity and thermal expansion.", "An instability between the calculated wavevectors could be missed, as could a weak one to a uniform strain.", "The Debye temperature is that of a Debye spectrum with the same mean frequency, and can lie far from the usual one, which rests on the sound waves.", "The dispersion's lines are in the reciprocal axes of the conventional cell, and run from Γ up to the wave that doubles the primitive cell. A point with * is interpolated, which is least sure for the lowest branches, and can make a real mode imaginary. At ζ = 0 the longitudinal modes have their shift for that direction.", "The values leave out spin–orbit coupling.", "The remaining notes are on the crystal's structure and ground state.", "Without spin–orbit coupling, a narrow gap in r²SCAN+rVV10 of a compound of Sb, Te, Hg or Tl can be too wide as well as too narrow.", "With spin–orbit coupling a gap in r²SCAN+rVV10 is usually too narrow, so it needn't be nearer the real one than the gap without."], "caution": "The crystal's structure or ground state is in some doubt; see the notes after the results.", "values": {"has_imaginary_modes": false, "highest_frequency_cm-1": 269, "optical_frequencies_at_gamma_cm-1": [73, 73, 86, 86, 108, 124, 212, 212, 219, 228, 228, 246], "highest_longitudinal_frequency_at_gamma_cm-1": 265, "frequencies_at_zone_boundary_cm-1": {"A": [44, 44, 55, 55, 73, 85, 91, 91, 139, 212, 212, 221, 227, 227, 264], "L": [53, 57, 77, 87, 90, 100, 107, 124, 126, 192, 199, 201, 222, 245, 269], "M": [66, 69, 73, 79, 88, 97, 112, 122, 127, 191, 199, 202, 222, 243, 263]}, "dispersion_cm-1": {"(ζ, 0, 0)": {"ζ = 0": [0, 0, 0, 73, 73, 86, 94, 108, 124, 212, 219, 228, 228, 244, 246], "ζ = 1/8*": [24, 26, 42, 76, 80, 87, 95, 107, 124, 210, 214, 220, 226, 245, 249], "ζ = 1/4": [43, 48, 75, 78, 87, 91, 96, 109, 125, 202, 204, 209, 224, 246, 255], "ζ = 3/8*": [57, 65, 75, 79, 92, 96, 104, 119, 126, 193, 200, 204, 223, 245, 260], "ζ = 1/2": [66, 69, 73, 79, 88, 97, 112, 122, 127, 191, 199, 202, 222, 243, 263]}, "(ζ, ζ, 0)": {"ζ = 0": [0, 0, 0, 73, 73, 86, 94, 108, 124, 212, 219, 228, 228, 244, 246], "ζ = 1/6*": [46, 61, 77, 80, 90, 94, 95, 110, 125, 200, 202, 207, 225, 247, 251], "ζ = 1/4": [61, 72, 78, 85, 98, 103, 106, 117, 123, 194, 194, 199, 225, 246, 250], "ζ = 1/3*": [68, 72, 72, 93, 106, 106, 110, 120, 120, 192, 192, 195, 224, 246, 246], "ζ = 1/2": [66, 69, 73, 79, 88, 97, 112, 122, 127, 191, 199, 202, 222, 243, 263]}, "(0, 0, ζ)": {"ζ = 0": [0, 0, 0, 73, 73, 86, 86, 124, 133, 212, 212, 219, 228, 228, 265], "ζ = 1/8*": [13, 13, 21, 71, 71, 87, 87, 119, 135, 212, 212, 219, 228, 228, 265], "ζ = 1/4*": [26, 26, 41, 66, 66, 89, 89, 109, 137, 212, 212, 220, 228, 228, 264], "ζ = 3/8*": [37, 37, 60, 60, 60, 90, 90, 96, 138, 212, 212, 221, 228, 228, 264], "ζ = 1/2": [44, 44, 55, 55, 73, 85, 91, 91, 139, 212, 212, 221, 227, 227, 264]}}, "density_of_states": {"bin_width_cm-1": 20, "percent_of_modes": [0, 1, 6, 16, 16, 12, 9, 0, 0, 10, 9, 8, 9, 3]}, "mean_frequency_cm-1": 141, "mean_frequency_by_element_cm-1": {"Ba": 82, "Mg": 208, "Sb": 104}, "debye_temperature_of_the_mean_frequency_K": 271, "widest_gap_cm-1": 52, "branch_groups": [{"branches": 9, "range_cm-1": [0, 139], "kinetic_energy_percent": {"Sb": 61, "Ba": 33}}, {"branches": 6, "range_cm-1": [191, 269], "kinetic_energy_percent": {"Mg": 90}}], "zero_point_energy_meV_per_atom": 26.3, "vibrational_free_energy_meV_per_atom": {"50 K": 25, "100 K": 20, "200 K": -3, "298 K": -38, "600 K": -188, "1000 K": -446}, "vibrational_entropy_J_per_K_mol_atoms": {"50 K": 5.4, "100 K": 15.0, "200 K": 29.1, "298 K": 38.4, "600 K": 55.4, "1000 K": 68.0}, "isochoric_heat_capacity_J_per_K_mol_atoms": {"50 K": 9.8, "100 K": 17.6, "200 K": 22.5, "298 K": 23.8, "600 K": 24.7, "1000 K": 24.8}, "isochoric_specific_heat_at_298_K_J_per_g_K": 0.277, "mean_on_site_force_constant_N_per_m": {"Ba": 60, "Mg": 65, "Sb": 92}, "rms_displacement_along_one_axis_at_298_K_Å": {"Ba": 0.104, "Mg": 0.111, "Sb": 0.096}, "rms_displacement_along_one_axis_at_0_K_Å": {"Ba": 0.041, "Mg": 0.061, "Sb": 0.04}, "rms_displacement_by_axis_at_298_K_Å": {"Ba": {"c": 0.104, "perpendicular to c": 0.104}, "Mg": {"c": 0.108, "perpendicular to c": 0.112}, "Sb": {"c": 0.096, "perpendicular to c": 0.096}}}, "structure": {"cell": {"a": 4.773, "c": 8.145}, "sites": [["Ba", "1a", 0, 0, 0], ["Mg", "2d", "1/3", "2/3", 0.3764], ["Sb", "2d", "1/3", "2/3", 0.7316]], "relaxed_in": "r²SCAN+rVV10", "starting_structure": "a measured one from the Crystallography Open Database"}, "ground_state": {"method": "r²SCAN+rVV10", "program": "dft", "energy_above_hull_meV_per_atom": 0, "magnetic_order": "none"}, "notes_on_the_results": {"notes": ["The zone's boundary is listed only where a wave doubles the cell. The softest mode there has 49% of its kinetic energy on Ba and 46% on Sb, and moves the atoms mostly perpendicular to c. Ba moves furthest.", "The remaining notes are on the crystal's structure and ground state.", "Learned potentials relaxed some other structures of this formula and put them higher, and DFT didn't calculate them, so one may still be lower."]}, "run_times": {"this_property": ["r²SCAN+rVV10 single point, 7 runs (5 atoms, 192 k-points): 13 to 40 s each on 4 vCPUs, summing to 3.4 min.", "r²SCAN+rVV10 single point, 34 runs: from 9 s (10 atoms, 96 k-points) to 29 s (20 atoms, 48 k-points) on 16 vCPUs (AMD EPYC), summing to 10 min.", "r²SCAN DFPT permittivity and Born charges with their ground state (5 atoms, 144 k-points, 726-point k-mesh for the density and further k-points of its own for the field's response): 1.8 min on 4 vCPUs (AMD EPYC).", "phonopy, phonon spectrum and thermal properties from given force constants (5 atoms): 3 s on 4 vCPUs (AMD EPYC).", "phonopy, phonon density of states from given force constants (5 atoms): 2 s on 4 vCPUs (AMD EPYC).", "phonopy, phonon dispersion from given force constants (5 atoms): 2 s on 4 vCPUs (AMD EPYC).", "Together these used 3.1 vCPU-hours."]}}